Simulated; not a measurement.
{"formula": "NbNi9Sb2", "space_group": "P4/mmm", "property": "orbital make-up of the electronic states", "method": {"name": "r²SCAN, with Löwdin's projections of the states", "program": "our DFT code", "known_error": "In our tests on 61 crystals, our DFT code and VASP agreed within 0.05 eV on a centre and 1 point on a share nine times in ten, but another choice of orbitals often changes a share by 10 to 60% of itself, and typically moves a centre by 0.1 eV, or by 0.3 for an early metal's d and 0.7 for a metal's p."}, "notes": ["Our DFT code projects the states on free atoms' orbitals, made orthogonal by Löwdin's method, and our own script averages over energy, so counts and shares are approximate.", "A shell's centre is the mean energy of the middle 80% of its filled states, over all its element's atoms, and its marks are the means around their 10% and 90% points. Its count includes its share of the bonds, so a formally empty shell has one too.", "Energies are from the Fermi level, and states are counted down to −12 eV, or −17 for Nb 4d, Sb 5s and Sb 5p. A shell may have gaps between its marks, so its centre is a mean and needn't be a level. Weight in a distant band can pull a mark far out, and the centre too.", "Densities of states are of both spins, and are converged to about 5%, except beside narrow peaks and in dips. Those at the Fermi level are averaged over about 0.1 eV, so beside a steep edge they take in its tail.", "The rest of the states lies in shells that aren't named, such as most elements' outer s, or in no orbital, as between the atoms. Most metals' empty p shells aren't projected on, so their neighbours' counts and shares take in part of that weight.", "These states are calculated without spin–orbit coupling, which would split Sb 5p."], "caution": "The crystal's structure or ground state is in some doubt; see the notes after the results.", "structure": {"cell": {"a": 3.673, "c": 11.067}, "sites": [["Nb", "1a", 0, 0, 0], ["Ni", "1c", 0.5, 0.5, 0], ["Ni", "2e", 0, 0.5, 0.5], ["Ni", "2h", 0.5, 0.5, 0.3295], ["Ni", "4i", 0, 0.5, 0.1596], ["Sb", "2g", 0, 0, 0.3328]], "relaxed_in": "r²SCAN", "starting_structure": "a calculated one from the Alexandria database"}, "values": {"filled_shells": {"Nb 4d": {"electrons_per_atom": 4.3, "centre_eV": -3.73, "lower_mark_eV": -5.5, "upper_mark_eV": -1.6}, "Ni 3d": {"electrons_per_atom": 8.9, "centre_eV": -2.24, "lower_mark_eV": -4.0, "upper_mark_eV": -0.9}, "Sb 5s": {"electrons_per_atom": 1.6, "centre_eV": -11.11, "lower_mark_eV": -12.7, "upper_mark_eV": -4.9}, "Sb 5p": {"electrons_per_atom": 3.6, "centre_eV": -5.39, "lower_mark_eV": -7.6, "upper_mark_eV": -1.9}}, "states_at_the_fermi_level_per_eV_per_atom": 0.47, "mean_states_per_eV_per_atom_in_ranges_from_the_fermi_level": {"−1.5 to 0 eV": 1.3, "−0.3 to 0 eV": 0.54, "0 to 0.3 eV": 0.67, "0 to 1.5 eV": 0.64}, "shares_at_the_fermi_level_percent": {"Ni 3d": 74, "Sb 5p": 14, "Nb 4d": 6, "the rest": 6}, "states_at_the_fermi_level_per_eV_per_atom_of_its_element": {"Nb 4d": 0.35, "Ni 3d": 0.47, "Sb 5s": 0.014, "Sb 5p": 0.39}}, "ground_state": {"method": "r²SCAN", "program": "our DFT code", "energy_above_hull_meV_per_atom": 35, "magnetic_order": "antiferromagnetic", "kind_of_order_is_decided_in_this_method": false}, "notes_on_the_results": {"notes": ["Within 1.5 eV of the Fermi level the density of states, per eV and atom and averaged over about 0.1 eV, is highest (2.93) at the lower end of that range. Within 1.5 eV of the Fermi level it is lowest (0.43) at the upper end of that range.", "The remaining notes are on the crystal's structure and ground state.", "The magnetic order is undecided, since the lowest states are too close to rank with confidence. DFT often gives a metal weak moments that the real one lacks, so this one's may not be real."]}, "run_times": {"this_property": ["Our DFT code, r²SCAN single point with density of states (24 atoms, 300 k-points, 972-point k-mesh for the density of states, spin-polarised): 3.2 min on 16 vCPUs (AMD EPYC)."]}}